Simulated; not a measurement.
{"formula": "MgPdPtAl", "space_group": "F-43m", "property": "optical response and colour of a metal", "method": {"name": "r²SCAN", "program": "dft", "known_error": "In our tests on 21 metals, its reflectance near 633 nm missed the measured one by 4 percentage points in the median, but by 19 to 28 in copper, TiN and AuAl₂, and in an earlier test by 38 in VN."}, "notes": ["The spectrum is that of independent particles, without local fields or spin–orbit coupling. The free electrons' damping isn't calculated, but taken as 0.1 eV. The transitions between bands are smeared by 0.1 eV, and their lifetimes, which would smooth peaks and dips, are left out.", "A reflectance is a flat surface's at normal incidence, and the colour is that of its mirror reflection in daylight. They and ε are means over polarisations. The film is free-standing and has that mean ε, and the sunlight is AM1.5G. The sphere is far smaller than the wavelength, and a value for a range is a mean over photon energy. The dip is the lowest clear local minimum from 390 to 750 nm, and its place is only rough.", "The lowest plasmon is taken as the first energy at which ε₁ rises through zero with an ε₂ under 2, or under 5 if that zero is sharp. The strongest peak of energy loss can lie far higher. Over 8 eV ε₁ often grazes zero, so the plasmon can be many eV wide, and another zero could have counted. Its energy hasn't been tested against measurement."], "values": {"unscreened_plasma_energy_of_free_electrons_eV": 7.86, "lowest_plasmon_eV": 16.84, "interband_onset_eV": null, "reflectance_percent": {"450 nm": 33, "550 nm": 61, "633 nm": 74, "650 nm": 76}, "permittivity_at_633_nm": {"ε1": -9.1, "ε2": 5.6}, "dip_in_reflectance": {"wavelength_nm": 430, "reflectance_percent": 31}, "interband_ε2": {"0.5 eV": 58, "0.75 eV": 21, "1 eV": 6.6, "1.25 eV": 3.2, "1.5 eV": 2.7, "2 eV": 4.9, "3 eV": 6.7, "5 eV": 5.3}, "plasmonic_quality_−ε1/ε2_at_633_nm": 1.6, "colour_CIELAB": {"L*": 82, "a*": 1, "b*": 27, "C*": 27}, "sunlight_absorbed_by_an_opaque_piece_percent": 25, "daylight_through_a_10_nm_film_percent": 53, "absorption_of_a_small_sphere_in_water_um2_per_um3": {"400 to 700 nm": 34, "700 to 1350 nm": 1.9}, "mean_interband_ε2_from_800_to_2500_nm": 14}, "structure": {"cell": {"a": 6.186}, "sites": [["Mg", "4a", 0, 0, 0], ["Pd", "4c", 0.25, 0.25, 0.25], ["Pt", "4d", 0.75, 0.75, 0.75], ["Al", "4b", 0.5, 0.5, 0.5]], "relaxed_in": "r²SCAN", "starting_structure": "a calculated one from the Open Quantum Materials Database"}, "ground_state": {"method": "r²SCAN", "program": "dft", "energy_above_hull_meV_per_atom": 0, "magnetic_order": "none"}, "notes_on_the_results": {"notes": ["The mean ε₁ first rises through zero at 2.78 eV, but with an ε₂ of 5.6 that is too damped to count as a plasmon. The lowest zero that is sharp, or has little loss, is the plasmon at 16.84 eV.", "Up to 8 eV, the mean ε₂ of the transitions between bands has a local peak of 11 at 3.4 eV. It is already over 1 at 0.3 eV, the lowest energy that is looked at, so no onset is given. A clear window, in which it stays under 1 just above the plasmon, is looked for only where the plasmon lies under 5 eV.", "Between 0.5 and 5 eV, a small sphere of it in water absorbs with its most prominent peak at 2.52 eV, where its cross-section for each volume is 51 μm² per μm³ and ε is −2.7 + 5.2i. By 5 eV that cross-section has risen further, to 65. The sphere's plasmon needs ε₁ near −3.5 and a small ε₂."]}, "run_times": {"this_property": ["r²SCAN single point with independent-particle optics (4 atoms, 1,024 k-points, 55 bands, k·p interpolation between the k-points): 24 s on 4 vCPUs (AMD EPYC)."]}}